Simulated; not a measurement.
{"formula": "TlUF6", "space_group": "Fm-3m", "property": "effective masses", "method": {"name": "r²SCAN+U without spin–orbit coupling or phonons, as the bare bands' conductivity masses, averaged over each edge's carriers at 300 K", "program": "The DFT code and BoltzTraP2 26.3.1"}, "notes": ["The distance to the next band is the least at one k-point, among the states within 0.1 eV of the edge.", "A density-of-states mass is that of one band with both spins which would hold as many carriers.", "The moments are held in their order, which a real crystal may have lost at 300 K. Another order, even of nearly the same energy, can halve or double a heavy mass.", "Values are capped at 50 mₑ. A heavier mass is only rough, and the interpolation's noise can make it far too light.", "These masses can depend strongly on the U, and with the same U two codes differed by a quarter in one of our tests. Real carriers in such a crystal may hop as small polarons, which are left out.", "In reality an actinide's 5f bands are much changed by spin–orbit coupling and by correlation, which are left out, so the figures for any edge that is made of them are only a rough guide.", "The remaining notes are on the crystal's structure and ground state.", "The ground state's moments on uranium are the spins alone, without the orbital moments that spin–orbit coupling brings. The real moments on uranium, and their order, may be quite different, or they may vanish.", "In our tests on UO₂, CeO₂ and CeF₃, the gap in r²SCAN+U was about 1 to 3 eV too narrow (against the measured gaps in Chen and Kaltsoyannis, J. Phys. Chem. C 126, 11426, 2022; Lukens et al., Chemical Science, 2023; and Itoh et al., Journal of Luminescence, 2009).", "With spin–orbit coupling a gap in r²SCAN+U is usually too narrow, so it needn't be nearer the real one than the gap without.", "r²SCAN+U can choose the wrong magnetic order, or give one to a crystal that really has none."], "caution": "Some of these results are doubtful; see the notes after them.", "values": {"electron_mass_mₑ": "over 50", "electron_density_of_states_mass_mₑ": 47, "effective_density_of_conduction_states_at_300_K_per_cm3": 8.1e+21, "conduction_bottom_at": "X", "distance_to_the_next_conduction_band_of_its_spin_eV": 0.0, "distance_to_the_conduction_bottom_of_the_other_spin_eV": 0.06, "hole_mass_mₑ": "over 50", "hole_density_of_states_mass_mₑ": 31, "effective_density_of_valence_states_at_300_K_per_cm3": 4.2e+21, "valence_top_at": "W", "distance_to_the_next_valence_band_of_its_spin_eV": 0.86, "distance_to_the_valence_top_of_the_other_spin_eV": 0.76}, "structure": {"cell": {"a": 9.727}, "sites": [["Tl", "4a", 0, 0, 0], ["U", "4b", 0.5, 0.5, 0.5], ["F", "24e", 0.286, 0, 0]], "relaxed_in": "r²SCAN+U (U = 1 eV on uranium)", "starting_structure": "a calculated one from the Alexandria database"}, "ground_state": {"method": "r²SCAN+U", "program": "dft", "energy_above_hull_meV_per_atom": 13, "magnetic_order": "ferromagnetic", "kind_of_order_is_decided_in_this_method": false}, "notes_on_the_results": {"notes": ["Electrons, whose edge lies at X: 360 mₑ in all directions. Their density-of-states mass, that of one band with both spins which would hold as many carriers as all their valleys do, is 47.2 mₑ. Two bands of one spin meet at the edge, to within 5 meV. The other spin's edge lies about 0.06 eV higher.", "The valence band comes within 0.02 eV of its top at X too.", "Holes, whose edge lies at W: 89000 mₑ in all directions. Their band comes within 0.02 eV of that edge at X, where the gap counts as direct. Their density-of-states mass, that of one band with both spins which would hold as many carriers as all their valleys do, is 30.5 mₑ. At the edge's own wavevector, the next band of its spin lies 1.11 eV lower. Among the states within 0.1 eV of the edge, that vertical distance falls to about 0.86 eV. The other spin's edge lies about 0.76 eV lower.", "A check of the slopes at some points suggests that the interpolation makes the electrons about 8% too heavy.", "A check of the slopes at some points suggests that the interpolation makes the holes about 7% too light.", "The remaining notes are on the crystal's structure and ground state.", "The crystal lies 13 meV per atom above another structure of this formula, one from our own calculations in space group R-3m.", "The magnetic order is undecided, since the lowest states are too close to rank with confidence."], "on_the_method": {"known_error": "We have no test on magnets or on bands as narrow as its electrons' and holes', whose masses depend strongly on the functional and the U, and whose real carriers often hop as small polarons."}}, "run_times": {"this_property": ["r²SCAN+U single point with band energies, 3 runs (8 atoms, 6×6×6 k-mesh, spin-polarised): from 10 s (bands at 1 k-point) to 22 s (bands at 16 k-points) on 4 vCPUs, summing to 45 s.", "r²SCAN+U single point with band energies, 3 runs (8 atoms, 6×6×6 k-mesh, spin-polarised): from 14 s to 37 s (both of those: bands at 320 k-points) on 16 vCPUs, summing to 66 s.", "BoltzTraP2, band interpolation and Boltzmann transport (8 atoms, 10 bands, 97 irreducible k-points): 5 s on 4 vCPUs (AMD EPYC).", "Together these used 21 vCPU-minutes."]}}